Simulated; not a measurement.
{"formula": "C5H9NO6P2S", "space_group": "P-1", "property": "spin–orbit splittings at the band edges", "method": {"name": "r²SCAN with spin–orbit coupling", "program": "dft", "known_error": "In our tests on 11 semiconductors with no atom heavier than tellurium, r²SCAN's split-off energies were typically 5% under the measured ones (in Carrier and Wei, arXiv:cond-mat/0403409), while its gaps are usually too narrow, and its spin splittings have had only one test against measurement (Sakano et al., arXiv:1205.3005)."}, "notes": ["The bands, and so the gap, were made self-consistent with spin–orbit coupling, with no atom moved.", "The crystal has an inversion, which with time reversal keeps every level twofold, so no band's spins are split.", "Coordinates of k are in the reciprocal axes of the conventional cell.", "The remaining notes are on the crystal's structure and ground state.", "In a crystal of molecules, the gap in r²SCAN+rVV10 was typically 35 to 45% narrower than by G₀W₀ in our tests."], "values": {"r²SCAN_gap_without_the_coupling_eV": 3.98, "r²SCAN_gap_with_the_coupling_eV": 3.98, "valence_top_at": "zone-boundary point k = (0.5, 0, 0)", "conduction_bottom_at": "near k = (−0.13, 0.33, 0.25)", "valence_spin_splitting_meV": 0, "valence_spin_splitting_coefficient_α_eV_Å": 0, "conduction_spin_splitting_meV": 0, "conduction_spin_splitting_coefficient_α_eV_Å": 0}, "structure": {"cell": {"a": 7.158, "b": 8.345, "c": 8.826, "alpha": 109.44, "beta": 107.33, "gamma": 97.45}, "sites": [["C", "2i", 0.0805, 0.1894, 0.3929], ["C", "2i", 0.1749, 0.1522, 0.2607], ["C", "2i", 0.2267, 0.3179, 0.5741], ["C", "2i", 0.2666, 0.9829, 0.0478], ["C", "2i", 0.3321, 0.1428, 0.0483], ["H", "2i", 0.0151, 0.0644, 0.3942], ["H", "2i", 0.0442, 0.7526, 0.6476], ["H", "2i", 0.108, 0.8823, 0.1833], ["H", "2i", 0.2381, 0.6599, 0.4096], ["H", "2i", 0.2707, 0.8563, 0.9642], ["H", "2i", 0.2925, 0.4395, 0.566], ["H", "2i", 0.3106, 0.5877, 0.9723], ["H", "2i", 0.3854, 0.9503, 0.5695], ["H", "2i", 0.3968, 0.1753, 0.9632], ["P", "2i", 0.0896, 0.3853, 0.7188], ["P", "2i", 0.4404, 0.2375, 0.6645], ["O", "2i", 0.0471, 0.2532, 0.7909], ["O", "2i", 0.1046, 0.5811, 0.3929], ["O", "2i", 0.2141, 0.5729, 0.8537], ["O", "2i", 0.3451, 0.0471, 0.646], ["O", "2i", 0.4334, 0.781, 0.4494], ["O", "2i", 0.4574, 0.6406, 0.15], ["N", "2i", 0.1797, 0.9919, 0.1685], ["S", "2i", 0.2799, 0.3026, 0.1991]], "relaxed_in": "r²SCAN+rVV10", "starting_structure": "a measured one from the Crystallography Open Database"}, "ground_state": {"method": "r²SCAN+rVV10", "program": "dft", "energy_above_hull_meV_per_atom": 131, "magnetic_order": "none"}, "notes_on_the_results": {"notes": ["Without the coupling, neither edge is a threefold level that lies clear of the other bands, so no split-off energy is given."]}, "run_times": {"this_property": ["r²SCAN single point, 2 runs (48 atoms): 8 s (36 k-points) and 21 s (96 k-points) on 16 vCPUs.", "r²SCAN single point with band energies, 2 runs (48 atoms, 36 k-points): 11 s (bands at 22 k-points) and 24 s (bands at 69 k-points) on 16 vCPUs (AMD EPYC).", "r²SCAN+SOC single point with band energies (48 atoms, 36 k-points, with a search for the band edges over many further k-points): 22 s on 16 vCPUs (AMD EPYC).", "Together these used 23 vCPU-minutes."]}}